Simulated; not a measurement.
{"formula": "AgPuO4", "space_group": "Cmmm", "property": "relaxed structure and formation energy", "method": {"name": "r²SCAN", "program": "dft", "known_error": "On compounds of Pa to Cm in our tests, with or without rVV10, it missed over 50 measured formation enthalpies by 0.07 to 0.08 eV per atom and 147 volumes by 2.2% on average."}, "notes": ["A learned potential took the relaxation's first steps, and DFT finished it. No distortion of lower symmetry was looked for, except any that an order of spins or orbitals brings, so the crystal may be unstable against one.", "The values with spin–orbit coupling rest on a further run, with no atom moved and the spins started along c. All the others leave it out. With Pa to Cm we haven't tested the coupling's effect on the formation energy against measurement, and it can differ much between functionals and between programs.", "The hull is built from a list of measured and predicted phases of these elements, in the same method. Most of those were relaxed by a learned potential and then loosely by DFT, which in a few left the potential's cell as it was.", "In our tests the cohesive energies of 22 transition metals missed by 0.4 eV per atom on average, and a compound carries its elements' errors in proportion.", "In our tests the cohesive energies of Th to Cm missed by up to 1 eV per atom.", "The density takes Pu's mass number as 244.", "A label such as O1 counts that element's sites, in the structure's order.", "The formation energy is relative to fcc Ag, distorted δ-Pu (not its usual form, antiferromagnetic in r²SCAN, unlike the real metal) and O₂ molecules.", "A partly filled 5f shell has several states in r²SCAN, and a calculation can end in one that is up to 0.1 eV per atom above the lowest, with another gap and another ranking of the magnetic orders.", "The moments on plutonium are the spins alone, without the orbital moment, which opposes the spin and is usually as large or larger. The real moments on plutonium, and their order, may be quite different, or they may vanish.", "Plutonium has no stable isotope, so this crystal is radioactive.", "Without a U, r²SCAN can turn an insulating oxide or halide with moments into a metal.", "r²SCAN can give a metal moments that are too large, or that the real one lacks, and can choose the wrong order."], "caution": "Some of these results are doubtful; see the notes after them.", "structure": {"cell": {"a": 6.805, "b": 7.14, "c": 3.482}, "sites": [["Ag", "2a", 0, 0, 0], ["Pu", "2c", 0.5, 0, 0.5], ["O", "4g", 0.3118, 0, 0], ["O", "4j", 0, 0.2447, 0.5]], "relaxed_in": "r²SCAN", "before_relaxation": {"source": "a calculated one from the Alexandria database", "space_group": "C2/m", "cell": {"a": 6.962, "b": 7.32, "c": 3.496, "beta": 91.92}, "sites": [["Ag", "2a", 0, 0, 0], ["Pu", "2d", 0, 0.5, 0.5], ["O", "4h", 0, 0.2468, 0.5], ["O", "4i", 0.3172, 0, 0.0171]]}}, "values": {"formation_energy_eV_per_atom": -1.797, "energy_above_hull_meV_per_atom": 50, "cohesive_energy_eV_per_atom": 4.71, "band_gap_eV": 0.0, "states_at_fermi_level_per_eV_per_atom": 0.1, "unenhanced_sommerfeld_coefficient_mJ_per_K2_per_mol_of_atoms": 0.23, "density_g_per_cm3": 8.17, "volume_Å3_per_atom": 14.1, "magnetic_order": "antiferromagnetic", "kind_of_order_is_decided_in_this_method": true, "net_moment_μB_per_formula_unit": 0.0, "formation_energy_with_spin_orbit_eV_per_atom": -1.873, "band_gap_with_spin_orbit_eV": 0.0, "states_at_fermi_level_with_spin_orbit_per_eV_per_atom": 0.12, "dimensions_of_bonding": 3, "is_polar": false, "nearest_neighbours_Å": {"Pu–O": 1.82, "Ag–O": 2.12}, "neighbours": {"Ag": "6 O (2 at 2.12 and 4 at 2.47 Å, the nearest two 180° apart) [AgO₆ octahedron, uneven bonds]", "Pu": "6 O (2 at 1.82 and 4 at 2.16 Å, the nearest two 180° apart) [PuO₆ octahedron, uneven bonds, angles 73 to 107°]", "O1": "1 Ag at 2.12 Å and 2 Pu at 2.16 Å", "O2": "1 Pu at 1.82 Å and 2 Ag at 2.47 Å"}, "shortest_distances_of_other_pairs_Å": {"Ag–Ag": 3.48, "Pu–Pu": 3.48, "Ag–Pu": 3.82}, "lowest_mixture_of_other_formulas": [{"formula": "PuO2", "space_group": "Fm-3m", "share_of_atoms": 0.5, "formation_energy_eV_per_atom": -3.581, "structure_is_from": "the Materials Project"}, {"formula": "AgO", "space_group": "P2_1/c", "share_of_atoms": 0.333, "formation_energy_eV_per_atom": -0.156, "structure_is_from": "the Materials Project"}, {"formula": "O2", "space_group": "C2/m", "share_of_atoms": 0.167, "formation_energy_eV_per_atom": -0.028, "structure_is_from": "the Materials Project"}], "energy_above_that_mixture_meV_per_atom": 50}, "notes_on_the_results": {"notes": ["The states at the Fermi level are averaged over about 0.1 eV. Its bands overlap so little that this average may be what gives it most of them, so they and the Sommerfeld coefficient are only rough.", "The crystal's relaxation began in space group C2/m with 6 atoms in the primitive cell, and ended within 0.03 Å of the higher symmetry of space group Cmmm.", "Through its 6 O, Ag shares edges with 2 Ag, and corners with 8 Pu. Through its 6 O, Pu shares edges with 2 Pu, and corners with 8 Ag.", "No other structure of this formula was found to lie lower.", "It has no gap, as the valence and conduction bands overlap, by at least 0.19 eV. r²SCAN puts the filled 5f levels of plutonium too high and the empty ones too low, which can close a gap.", "With spin–orbit coupling it has no gap, as the valence and conduction bands overlap by at least 0.15 eV. Without it there is none, as they overlap by at least 0.19 eV. The two overlaps come from different k-points, so a change in them needn't all be the coupling's."]}, "run_times": {"relaxation_and_ground_state": ["The learned potential PET-OMat, first guess at the structure, which DFT may not use (6 atoms): 9 s on 4 vCPUs (AMD EPYC).", "r²SCAN single point, 8 runs (6 atoms): from 18 s (300 k-points, spin-polarised, light settings) to 53 s (512 k-points, spin-polarised, light settings) on 4 vCPUs, summing to 4.3 min.", "r²SCAN single point, 22 runs (spin-polarised): from 5 s (12 atoms, 160 k-points, light settings) to 91 s (24 atoms, 96 k-points, light settings) on 16 vCPUs, summing to 11 min.", "r²SCAN relaxation, 6 runs (spin-polarised): from 41 s (12 atoms, 500 k-points, 3 steps) to 2.0 min (6 atoms, 512 k-points, 15 steps) on 16 vCPUs (AMD EPYC), summing to 7.8 min.", "r²SCAN single point with band energies, 2 runs (12 atoms, 500 k-points, spin-polarised): 24 s (bands at 30 k-points) and 63 s (bands at 371 k-points) on 16 vCPUs.", "r²SCAN single point with density of states (12 atoms, 108 k-points, 864-point k-mesh for the density of states, spin-polarised): 30 s on 16 vCPUs (Intel Xeon).", "r²SCAN+SOC single point with density of states (12 atoms, 108 k-points, 864-point k-mesh for the density of states): 2.2 min on 16 vCPUs (AMD EPYC).", "r²SCAN+SOC single point with band energies (12 atoms, 108 k-points, bands at 13 k-points): 58 s on 16 vCPUs (AMD EPYC).", "Together these used 6.6 vCPU-hours."]}}